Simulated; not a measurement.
{"formula": "ZrVAl", "space_group": "Imma", "property": "magnetic ordering temperature, exchange couplings and magnons", "method": {"name": "r²SCAN linear response, with a classical Monte Carlo", "program": "The DFT code and UppASD 6.0.2"}, "notes": ["The spins are turned slightly, with all the electrons free to relax, and the energy is mapped on E = −Σ J e·e over pairs of unit vectors, so a positive J favours parallel spins.", "The Curie–Weiss temperature is much rougher than an ordering temperature, and can have the wrong sign where couplings compete.", "A coupling's neighbours are the number of such pairs that an atom of its first site has, on average.", "The remaining notes are on the crystal's structure and ground state.", "r²SCAN can give a metal moments that are too large, or that the real one lacks, and can choose the wrong order.", "r²SCAN's large moments on V made several metals' volumes over 5% too large in our tests."], "caution": "Some of these results are doubtful; see the notes after them.", "structure": {"cell": {"a": 5.261, "b": 5.375, "c": 7.592}, "sites": [["Zr", "4e", 0, 0.25, 0.6147], ["V", "4c", 0.25, 0.25, 0.25], ["Al", "4a", 0, 0, 0]], "relaxed_in": "r²SCAN", "starting_structure": "a calculated one from the Alexandria database"}, "values": {"curie_temperature_K": 752, "mean_field_temperature_K": 1180, "curie_weiss_temperature_K": -28, "model_keeps_the_order": true, "magnon_bandwidth_meV": 485, "mean_spins_by_hirshfeld_partitioning_μB": {"V": 1.89}, "chief_couplings": [{"pair": "V–V", "distance_Å": 2.63, "neighbours": 2, "spins": "opposed", "J_meV": -81.6}, {"pair": "V–V", "distance_Å": 4.65, "neighbours": 2, "spins": "parallel", "J_meV": 27.8}, {"pair": "V–V", "distance_Å": 4.65, "neighbours": 2, "spins": "parallel", "J_meV": 19.1}, {"pair": "V–V", "distance_Å": 5.26, "neighbours": 2, "spins": "parallel", "J_meV": 14.3}, {"pair": "V–V", "distance_Å": 5.34, "neighbours": 4, "spins": "opposed", "J_meV": -23.2}, {"pair": "V–V", "distance_Å": 5.34, "neighbours": 4, "spins": "opposed", "J_meV": 18.9}, {"pair": "V–V", "distance_Å": 5.37, "neighbours": 1, "spins": "parallel", "J_meV": 35.8}, {"pair": "V–V", "distance_Å": 5.37, "neighbours": 1, "spins": "parallel", "J_meV": 16.0}, {"pair": "V–V", "distance_Å": 7.02, "neighbours": 4, "spins": "parallel", "J_meV": -5.3}, {"pair": "V–V", "distance_Å": 7.02, "neighbours": 4, "spins": "parallel", "J_meV": -1.4}]}, "ground_state": {"method": "r²SCAN", "program": "dft", "energy_above_hull_meV_per_atom": 37, "magnetic_order": "ferrimagnetic"}, "notes_on_the_results": {"notes": ["In this calculation it is a metal. The moment on Zr (0.27 μB) counts as induced, and not as a spin. Induced moments are by Hirshfeld's partitioning. The spins of V are given the atoms' own moments, by Hirshfeld's partitioning, since the DFT code's figure for the moment that turns with each is much smaller, or of the other sign. The magnons depend on that choice, and are rough.", "All of one atom's couplings add up to: V +304 meV. In such a sum each counts as positive where it favours this order. The model fades them out between 12 and 24 Å, and each sum is of the faded ones, though the chief couplings are given whole. Pairs that the crystal's symmetry relates have different couplings in this order, which no Heisenberg model on a rigid lattice would give. The couplings are therefore averaged for all but the magnons, and then add up to: V +304 meV. In the model, parallel spins lie 156 meV per spin above this order, with the structure held.", "In the model this order is stable against every small turn, so no spiral, canting or other order lies lower.", "Couplings that oppose this order cancel 36% of those that favour it. The Monte Carlo's figure is sensitive to errors in that share. In a ferrimagnet the Curie–Weiss temperature describes only the susceptibility far above the transition, and says little about the transition itself.", "The magnons are from linear spin-wave theory without anisotropy, and the long waves' energy doesn't go as the square of their wavevector, so no stiffness is given for them. The higher magnons would be broadened by the electrons' spin flips.", "The response is on a k-mesh of 500 points, with a smearing of 0.1 eV.", "A metal's distant couplings converge slowly. In our test on 142 metals of up to 16 atoms, by the force theorem, a k-mesh 1.5 times as fine, with the couplings faded out by 36 Å, changed the mean-field temperature by a median 1%. It changed those stiffnesses and magnon speeds that we would give as values by a median 3%, and one in ten by over 14%, and it reversed the order's stability against small turns in 9 of the metals.", "The remaining notes are on the crystal's structure and ground state.", "In its magnetic order, a distortion shifts atoms by up to 0.01 Å, which is averaged out in the structure that is given."]}, "run_times": {"this_property": ["r²SCAN single point (12 atoms, 72 k-points, spin-polarised, light settings): 14 s on 4 vCPUs (AMD EPYC).", "r²SCAN single point with exchange couplings (12 atoms, 500 k-points, spin-polarised): 11 min on 16 vCPUs (Intel Xeon).", "UppASD, classical Heisenberg Monte Carlo temperature scan with the model's ground state and spin waves (4 spins and 2,176 couplings per cell, supercells of some thousands of spins): 4.1 min on 4 vCPUs (AMD EPYC).", "Together these used 3.3 vCPU-hours."]}}